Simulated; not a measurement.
{"formula": "Ca2ZnBiN", "space_group": "P4/mmm", "property": "band gap", "method": {"name": "HSE06, without phonons or spin–orbit coupling, but for the values that name the coupling", "program": "dft", "known_error": "In our tests HSE06 closed several narrow gaps, of up to 0.3 eV, and an optical one of 0.75 eV. A zero can also be false where the real crystal has a lower symmetry."}, "notes": ["The calculation keeps the crystal's symmetry, so it could miss a gap that needs orbitals or charges to order, or atoms to pair."], "structure": {"cell": {"a": 5.033, "c": 4.065}, "sites": [["Ca", "2e", 0, 0.5, 0.5], ["Zn", "1a", 0, 0, 0], ["Bi", "1c", 0.5, 0.5, 0], ["N", "1b", 0, 0, 0.5]], "relaxed_in": "r²SCAN", "starting_structure": "a calculated one from the Alexandria database"}, "values": {"band_gap_eV": 0.0, "band_gap_with_spin_orbit_eV": 0.0}, "ground_state": {"method": "r²SCAN", "program": "dft", "energy_above_hull_meV_per_atom": 59, "band_gap_eV": 0.0, "band_gap_with_spin_orbit_eV": 0.0, "magnetic_order": "none"}, "notes_on_the_results": {"notes": ["When HSE06 is made self-consistent with spin–orbit coupling, there is still no gap."]}, "run_times": {"this_property": ["HSE06 single point with band energies (5 atoms, 224 k-points, bands at 6 k-points): 73 s on 16 vCPUs (AMD EPYC).", "r²SCAN+SOC single point with band energies (5 atoms, 250 k-points, with a search for the band edges over many further k-points): 9 s on 16 vCPUs (AMD EPYC).", "HSE06+SOC single point with band energies (5 atoms, 224 k-points, bands at 4 k-points): 4.9 min on 16 vCPUs (AMD EPYC).", "Together these used 1.7 vCPU-hours."]}}